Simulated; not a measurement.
{"formula": "GaAs", "space_group": "F-43m", "property": "a dopant's or impurity's charge states, levels and formation energy", "of": {"defect": "Pt on Ga's site"}, "series": ["Guests on Ga's site in GaAs (F-43m)", "Pt on Ga's site in different crystals"], "results": {"r²SCAN": {"method": {"name": "r²SCAN supercell at one k-point, searched from several starting structures in PBEsol, corrected for its size, and set against HSE06's band edges, with the energies of the states that are stable or nearly so from a larger supercell of 128 atoms at four k-points", "program": "VASP 6.6.1 for the supercells and the alignment of the band edges, and our DFT code for the host's permittivities, gap in HSE06 and competing phases, with our own scripts for the search, the relaxations and the size correction", "known_error": "As it's run here, against 33 measured levels of 4d and 5d metals on a site (21 in Si or Ge), this method was 0.18 eV off on average, or 14% of the gap (35% at worst), and mostly too high, where guessing mid-gap is 26% off. Any that it didn't find in the gap (5) count as at its edge. That passed our mark. The tests of the method as it's run here weren't blind: the calculation, and our rules for which values count, were refined after results on those cases had been seen, though nothing was fitted to them. Formation energies were checked only for 8 interstitial 3d metals in Si, and were 0.43 eV (16%) from measured ones on average, and mostly too low.", "formation_energies": "They are VASP's, all raised by 0.02 eV, which is our DFT code's difference from it on single points at a charge of 0, each with its own elements. That is because VASP's PAW files here are lighter."}, "values": {"host_band_gap_in_HSE06_eV": 1.36, "stable_charges": [1, 0, -1, -2], "further_charges_may_be_stable": true, "transition_levels": [{"charges": "+1/0", "above_valence_band_eV": null, "below_conduction_band_eV": null}, {"charges": "0/-1", "above_valence_band_eV": 0.76, "below_conduction_band_eV": 0.6}, {"charges": "-1/-2", "above_valence_band_eV": 1.18, "below_conduction_band_eV": 0.18}], "formation_energy_with_fermi_level_at_valence_band_top_eV": {"+1": null, "0": 2.35, "-1": 3.11, "-2": 4.29, "-3": 6.22}, "formation_energy_with_fermi_level_in_mid_gap_eV": 2.35, "growth_for_these_energies": {"favours_the_defect": "most", "chemical_potentials_from_elements_at_0_K_eV": {"Pt": -0.94, "Ga": -0.48}, "in_equilibrium_with": ["solid PtAs₂ from the Materials Project", "solid PtGa from Alexandria"]}, "unpaired_electrons": {"+1": 0, "0": 1, "-1": null, "-2": 1}, "capture_of_a_carrier": {"check_of_the_relaxation_energy": {"method": "r²SCAN in VASP, on its own structures, corrected for each cell's size", "in_the_first_supercell_at_one_k_point_eV": 0.14, "in_128_atoms_with_four_k_points_eV": 0.08, "note": "With those four the defect's level is a partly filled band, which can hide a real Jahn–Teller distortion, so that cell's value may itself be too low."}, "doubt": "In r²SCAN a larger supercell with four k-points makes the relaxation energy 43% lower. With those four the defect's level is a partly filled band, which can hide a real Jahn–Teller distortion, so that cell's value may itself be too low. Neither cell's value is known to be right. This capture's own is the first cell's, so it and the distance, Huang–Rhys factor, barrier and emission that go with it can't be trusted. The zero-phonon line doesn't depend on it.", "charge_before": -1, "captures": "hole", "zero_phonon_line_eV": 0.76, "relaxation_energy_eV": 0.14, "mean_phonon_energy_meV": 20, "huang_rhys_factor": null, "classical_barrier_to_nonradiative_capture_eV": null, "emission_peak_if_radiative_eV": null, "emission_width_at_300_K_eV": null}}, "bader_charges": {"method": "Bader's partition of r²SCAN's density in our DFT code, on VASP's structures and spins, in units of e. They are usually much smaller than formal charges.", "by_the_cell's_charge": {"+1": {"guest": -0.34, "atom_that_it_replaces": 0.77, "nearest_neighbours": [{"element": "As", "count": 4, "mean_charge": -0.41, "in_the_perfect_crystal": -0.77}]}, "0": {"guest": -0.38, "atom_that_it_replaces": 0.77, "nearest_neighbours": [{"element": "As", "count": 4, "mean_charge": -0.46, "in_the_perfect_crystal": -0.77}]}, "−1": {"guest": -0.46, "atom_that_it_replaces": 0.77, "nearest_neighbours": [{"element": "As", "count": 4, "mean_charge": -0.49, "in_the_perfect_crystal": -0.77}]}, "−2": {"guest": -0.51, "atom_that_it_replaces": 0.77, "nearest_neighbours": [{"element": "As", "count": 4, "mean_charge": -0.53, "in_the_perfect_crystal": -0.77}]}}}, "second_code": {"method": "Our DFT code repeated the stable states in r²SCAN as single points on VASP's structures and spins, with its own PAW files and its own energies of the elements. It then searched each for a lower electronic state, with the spin free and the atoms held. The structures, the band edges, any change in a larger supercell and any hydrogen-like estimate are taken from the first calculation, so those aren't checked.", "levels_above_valence_band": {"(0/−1)": {"VASP_eV": 0.76, "dft_eV": 0.76, "difference_as_percent_of_the_gap": 0.0}, "(−1/−2)": {"VASP_eV": 1.18, "dft_eV": 1.18, "difference_as_percent_of_the_gap": 0.1}}, "formation_energy_from_the_elements_in_mid_gap": {"VASP_eV": 1.88, "dft_eV": 1.9, "difference_as_percent": 1.0}, "search_by_charge": {"+1": "It found no state more than 0.05 eV lower.", "0": "It found no state more than 0.05 eV lower.", "−1": "It found no state more than 0.05 eV lower.", "−2": "It found no state more than 0.05 eV lower."}}, "g0w0": {"method": "Our DFT code ran G₀W₀ from r²SCAN, without spin–orbit coupling, on the host's own cell, with a k-mesh of 4×4×4, and on the defect's closed shells, with the supercell's 54 sites and one k-point. A closed shell's quasiparticle gives the level with the atoms held, and our own code corrects that for the cell's size, taking its charge as a point. VASP's energy of the relaxation that follows is added where an electron leaves, and subtracted where one arrives. A level that takes several electrons at once is the mean of its steps. These levels weren't converged in the cell's size or checked against measurements, and a d or f level can depend strongly on the functional from which G₀W₀ starts.", "host's_gap_eV": 1.41, "levels": {"(0/−1)": {"r²SCAN's_level_as_percent_of_HSE06's_gap": 56, "G₀W₀'s_level_above_its_valence_band_eV": 0.86, "as_percent_of_its_gap": 61, "steps": [{"from_charge": -1, "to_charge": 0, "G₀W₀'s_level_with_the_atoms_held_eV": 0.73, "r²SCAN's_relaxation_energy_eV": 0.14, "change_in_a_larger_supercell_eV": -0.01}]}, "(−1/−2)": {"r²SCAN's_level_as_percent_of_HSE06's_gap": 87, "G₀W₀'s_level_above_its_valence_band_eV": 1.28, "as_percent_of_its_gap": 91, "steps": [{"from_charge": -1, "to_charge": -2, "G₀W₀'s_level_with_the_atoms_held_eV": 1.56, "r²SCAN's_relaxation_energy_eV": 0.14, "change_in_a_larger_supercell_eV": -0.14}]}}}}, "HSE06": {"method": {"name": "HSE06 supercell at one k-point, with the atoms relaxed from where r²SCAN left them after a search in PBEsol, and corrected for its size, with r²SCAN's changes of energy in a larger supercell of 128 atoms at four k-points", "program": "Our DFT code, after the semilocal runs in VASP 6.6.1, with our own scripts for the search, the relaxations and the size correction", "known_error": "As it's run here, against 33 measured levels of 4d and 5d metals on a site (21 in Si or Ge), this method was 0.12 eV off on average, or 10% of the gap (32% at worst), and mostly too high, where guessing mid-gap is 26% off. Any that it didn't find in the gap (6) count as at its edge. That passed our mark. The tests of the method as it's run here weren't blind: the calculation, and our rules for which values count, were refined after results on those cases had been seen, though nothing was fitted to them."}, "values": {"host_band_gap_eV": 1.36, "stable_charges": [1, 0, -1, -2], "transition_levels": [{"charges": "+1/0", "above_valence_band_eV": 0.29, "below_conduction_band_eV": 1.06}, {"charges": "0/-1", "above_valence_band_eV": 0.7, "below_conduction_band_eV": 0.65}, {"charges": "-1/-2", "above_valence_band_eV": 1.17, "below_conduction_band_eV": 0.18}], "capture_of_a_carrier": {"check_of_the_relaxation_energy": {"method": "r²SCAN in VASP, on its own structures, corrected for each cell's size", "in_the_first_supercell_at_one_k_point_eV": 0.14, "in_128_atoms_with_four_k_points_eV": 0.08, "note": "With those four the defect's level is a partly filled band, which can hide a real Jahn–Teller distortion, so that cell's value may itself be too low."}, "doubt": "In r²SCAN a larger supercell with four k-points makes the relaxation energy 43% lower. With those four the defect's level is a partly filled band, which can hide a real Jahn–Teller distortion, so that cell's value may itself be too low. Neither cell's value is known to be right. This capture's own is the first cell's, so it and the distance, Huang–Rhys factor, barrier and emission that go with it can't be trusted. The zero-phonon line doesn't depend on it.", "charge_before": -1, "captures": "hole", "zero_phonon_line_eV": 0.7, "relaxation_energy_eV": 0.19, "mean_phonon_energy_meV": 21, "huang_rhys_factor": null, "classical_barrier_to_nonradiative_capture_eV": null, "emission_peak_if_radiative_eV": null, "emission_width_at_300_K_eV": null}}}, "DD-RSH-CAM": {"method": {"name": "DD-RSH-CAM supercell at one k-point, with the atoms relaxed from where r²SCAN left them after a search in PBEsol, and corrected for its size, with r²SCAN's changes of energy in a larger supercell of 128 atoms at four k-points", "program": "Our DFT code, after the semilocal runs in VASP 6.6.1, with our own scripts for the search, the relaxations and the size correction", "known_error": "As it's run here, against 31 measured levels of 4d and 5d metals on a site (21 in Si or Ge), this method was 0.17 eV off on average, or 13% of the gap (32% at worst), and mostly too high, where guessing mid-gap is 25% off. Any that it didn't find in the gap (6) count as at its edge. That passed our mark. It gave no value for 2 more. The tests of the method as it's run here weren't blind: the calculation, and our rules for which values count, were refined after results on those cases had been seen, though nothing was fitted to them."}, "values": {"host_band_gap_eV": 1.57, "stable_charges": [1, 0, -1, -2], "transition_levels": [{"charges": "+1/0", "above_valence_band_eV": 0.34, "below_conduction_band_eV": 1.23}, {"charges": "0/-1", "above_valence_band_eV": 0.74, "below_conduction_band_eV": 0.83}, {"charges": "-1/-2", "above_valence_band_eV": 1.21, "below_conduction_band_eV": 0.36}], "capture_of_a_carrier": {"check_of_the_relaxation_energy": {"method": "r²SCAN in VASP, on its own structures, corrected for each cell's size", "in_the_first_supercell_at_one_k_point_eV": 0.19, "in_128_atoms_with_four_k_points_eV": 0.13, "note": "With those four the defect's level is a partly filled band, which can hide a real Jahn–Teller distortion, so that cell's value may itself be too low."}, "doubt": "In r²SCAN a larger supercell with four k-points makes the relaxation energy 32% lower. With those four the defect's level is a partly filled band, which can hide a real Jahn–Teller distortion, so that cell's value may itself be too low. Neither cell's value is known to be right. This capture's own is the first cell's, so it and the distance, Huang–Rhys factor, barrier and emission that go with it can't be trusted. The zero-phonon line doesn't depend on it.", "charge_before": 0, "captures": "electron", "zero_phonon_line_eV": 0.83, "relaxation_energy_eV": 0.18, "mean_phonon_energy_meV": 20, "huang_rhys_factor": null, "classical_barrier_to_nonradiative_capture_eV": null, "emission_peak_if_radiative_eV": null, "emission_width_at_300_K_eV": null}}}}, "agreement": "The functionals r²SCAN, HSE06 and DD-RSH-CAM agree that this defect can turn positive (a donor level) or negative (an acceptor level), and that it is stable at a charge of +1, 0, −1 and −2. A level counts here however deep it is, and needn't dope the crystal. Further charges may be stable in r²SCAN. Of the levels that can be compared, (−1/−2) differs most: r²SCAN, HSE06 and DD-RSH-CAM put it 87%, 86% and 77% of the way up their gaps, and differ by 10% of the gap. Levels that aren't settled in r²SCAN are left out of this comparison, and may differ more. These results aren't independent: the hybrids start from r²SCAN's structures and spins, or from each other's, and try no other charge, and r²SCAN takes HSE06's band edges.", "formation_energy_from_the_elements_in_mid_gap": {"about": "The guest comes from its element at 0 K, and any atom that it replaces returns to its own, so no compound limits their chemical potentials. The Fermi level is in the middle of HSE06's gap, and each method has its own lowest charge there. The elements have r²SCAN's structures and magnetic orders in each method, but for weak moments and moves worth under 0.05 eV, and any change that r²SCAN found in a larger supercell is added in each. Unless it's noted otherwise, the r²SCAN and rev-vdW-DF2 values are VASP's, shifted by our DFT code's difference from it on single points in r²SCAN. The HSE06 value comes from the same code and supercells as its levels, with no dispersion forces. The rev-vdW-DF2 value comes from single points in VASP on r²SCAN's structures and spins, at each charge within 0.5 eV of the lowest in r²SCAN. HSE06's and rev-vdW-DF2's formation energies haven't been checked against measurements. HSE06's value rests on elemental Pt, and a hybrid is poorly suited to a metal with partly filled d bands.", "r²SCAN": {"program": "VASP, shifted towards our DFT code", "charge": 0, "energy_eV": 1.9}, "HSE06": {"program": "our DFT code", "charge": 0, "energy_eV": 1.9, "by_charge_with_fermi_level_at_valence_band_top_eV": {"+1": 1.61, "0": 1.9, "−1": 2.6, "−2": 3.78}}, "rev-vdW-DF2": {"program": "VASP, shifted towards our DFT code", "charge": 0, "energy_eV": 1.68}, "agreement": {"on_the_sign": "they agree", "spread_eV": 0.22, "spread_as_percent_of_the_mean_size": 12}}, "explaining_quantities": {"about": "These are for the first supercell, and the charges that came out stable, except those whose energy is only an estimate. Each functional relaxes from the last one's structure, and stops once it's predicted to gain under 8 meV more (16 in r²SCAN, after its first step), so distances may be a few hundredths of an Å off its own minimum, or still the last one's. One k-point can split bonds that should be equal, by as much as 6% for a soft centre in a narrow gap, and so a splitting of that size doesn't show a real distortion. A guest's move off its site may be false too. Orbitals are Kohn–Sham ones at the supercell's one k-point, which misses the band edges, and count from that functional's own valence-band top with no correction for the cell's charge, so they aren't transition levels. The nearest atoms needn't all be bonded.", "host_band_edges_on_r²SCAN's_structure_with_the_mean_potentials_aligned": {"r²SCAN": {"valence_band_top_eV": 0.0, "conduction_band_bottom_eV": 0.93}, "HSE06": {"valence_band_top_eV": -0.17, "conduction_band_bottom_eV": 1.19}}, "host_static_permittivity_in_r²SCAN_principal_values": [13.6, 13.6, 13.6], "r²SCAN": {"moments_and_shares": "within VASP's atomic spheres", "nearest_atoms_of_the_replaced_atom_Å": {"As": [2.45, 2.45, 2.45, 2.45]}, "by_charge": {"+1": {"is_settled": false, "nearest_atoms_Å": {"As": [2.4, 2.41, 2.45, 2.45]}, "guest_off_its_site_Å": 0.17, "largest_move_of_a_host_atom_Å": 0.21, "the_cell's_moment_μB": 0, "highest_filled_orbital": {"eV": -0.35, "percent_on_the_guest": 23}, "lowest_empty_orbital": {"eV": 0.43, "percent_on_the_guest": 37}}, "0": {"nearest_atoms_Å": {"As": [2.41, 2.42, 2.44, 2.44]}, "guest_off_its_site_Å": 0.13, "largest_move_of_a_host_atom_Å": 0.12, "the_cell's_moment_μB": 1, "moment_on_the_guest_μB": 0.32, "highest_filled_orbital": {"eV": 0.25, "percent_on_the_guest": 36}, "lowest_empty_orbital": {"eV": 0.61, "percent_on_the_guest": 42}}, "-1": {"is_settled": false, "nearest_atoms_Å": {"As": [2.4, 2.4, 2.42, 2.42]}, "guest_off_its_site_Å": 0.05, "largest_move_of_a_host_atom_Å": 0.16, "the_cell's_moment_μB": 0, "highest_filled_orbital": {"eV": 0.44, "percent_on_the_guest": 42}, "lowest_empty_orbital": {"eV": 0.92, "percent_on_the_guest": 39}}, "-2": {"nearest_atoms_Å": {"As": [2.4, 2.41, 2.42, 2.42]}, "guest_off_its_site_Å": 0.07, "largest_move_of_a_host_atom_Å": 0.1, "the_cell's_moment_μB": 1, "moment_on_the_guest_μB": 0.33, "highest_filled_orbital": {"eV": 0.81, "percent_on_the_guest": 37}, "lowest_empty_orbital": {"eV": 1.32, "percent_on_the_guest": 45}}}}, "HSE06": {"moments_and_shares": "Hirshfeld's and Voronoi's, in our DFT code", "nearest_atoms_of_the_replaced_atom_Å": {"As": [2.45, 2.45, 2.45, 2.45]}, "by_charge": {"+1": {"nearest_atoms_Å": {"As": [2.38, 2.39, 2.44, 2.44]}, "guest_off_its_site_Å": 0.2, "largest_move_of_a_host_atom_Å": 0.24, "the_cell's_moment_μB": 0, "highest_filled_orbital": {"eV": -0.41, "percent_on_the_guest": 5}, "lowest_empty_orbital": {"eV": 0.76, "percent_on_the_guest": 27}}, "0": {"nearest_atoms_Å": {"As": [2.4, 2.41, 2.42, 2.42]}, "guest_off_its_site_Å": 0.15, "largest_move_of_a_host_atom_Å": 0.14, "the_cell's_moment_μB": 1, "moment_on_the_guest_μB": 0.37, "highest_filled_orbital": {"eV": 0.12, "percent_on_the_guest": 23}, "lowest_empty_orbital": {"eV": 0.92, "percent_on_the_guest": 25}}, "-1": {"nearest_atoms_Å": {"As": [2.38, 2.39, 2.42, 2.42]}, "guest_off_its_site_Å": 0.06, "largest_move_of_a_host_atom_Å": 0.19, "the_cell's_moment_μB": 0, "highest_filled_orbital": {"eV": 0.27, "percent_on_the_guest": 27}, "lowest_empty_orbital": {"eV": 1.29, "percent_on_the_guest": 30}}, "-2": {"nearest_atoms_Å": {"As": [2.4, 2.4, 2.4, 2.4]}, "guest_off_its_site_Å": 0.08, "largest_move_of_a_host_atom_Å": 0.12, "the_cell's_moment_μB": 1, "moment_on_the_guest_μB": 0.4, "highest_filled_orbital": {"eV": 0.7, "percent_on_the_guest": 25}, "lowest_empty_orbital": {"eV": 1.73, "percent_on_the_guest": 34}}}}, "DD-RSH-CAM": {"moments_and_shares": "Hirshfeld's and Voronoi's, in our DFT code", "nearest_atoms_of_the_replaced_atom_Å": {"As": [2.45, 2.45, 2.45, 2.45]}, "by_charge": {"+1": {"nearest_atoms_Å": {"As": [2.38, 2.39, 2.43, 2.43]}, "guest_off_its_site_Å": 0.2, "largest_move_of_a_host_atom_Å": 0.25, "the_cell's_moment_μB": 0, "highest_filled_orbital": {"eV": -0.39, "percent_on_the_guest": 5}, "lowest_empty_orbital": {"eV": 0.83, "percent_on_the_guest": 26}}, "0": {"nearest_atoms_Å": {"As": [2.4, 2.4, 2.41, 2.41]}, "guest_off_its_site_Å": 0.15, "largest_move_of_a_host_atom_Å": 0.14, "the_cell's_moment_μB": 1, "moment_on_the_guest_μB": 0.37, "highest_filled_orbital": {"eV": 0.14, "percent_on_the_guest": 22}, "lowest_empty_orbital": {"eV": 0.97, "percent_on_the_guest": 23}}, "-1": {"nearest_atoms_Å": {"As": [2.38, 2.37, 2.41, 2.42]}, "guest_off_its_site_Å": 0.05, "largest_move_of_a_host_atom_Å": 0.19, "the_cell's_moment_μB": 0, "highest_filled_orbital": {"eV": 0.28, "percent_on_the_guest": 24}, "lowest_empty_orbital": {"eV": 1.35, "percent_on_the_guest": 28}}, "-2": {"nearest_atoms_Å": {"As": [2.39, 2.39, 2.39, 2.4]}, "guest_off_its_site_Å": 0.08, "largest_move_of_a_host_atom_Å": 0.13, "the_cell's_moment_μB": 1, "moment_on_the_guest_μB": 0.4, "highest_filled_orbital": {"eV": 0.7, "percent_on_the_guest": 23}, "lowest_empty_orbital": {"eV": 1.8, "percent_on_the_guest": 33}}}}}, "structure": {"host": {"relaxed_in": "r²SCAN", "relaxed_by": "our DFT code", "cell": {"a": 5.668}, "sites": [["Ga", "4a", 0, 0, 0], ["As", "4c", 0.25, 0.25, 0.25]], "starting_structure": "a measured one from the Crystallography Open Database"}, "defect_in_r²SCAN": {"supercell_vectors_Å": [[-8.502, 0.0, 8.502], [0.0, 8.502, 8.502], [-8.502, 8.502, 0.0]], "the_16_nearest_atoms_from_the_guest_by_charge_Å": {"+1, not settled": [["As", 1.5, 1.08, 1.52], ["As", -1.51, 1.11, -1.51], ["As", 1.38, -1.49, -1.38], ["As", -1.38, -1.49, 1.38], ["Ga", 2.84, 2.62, 0.01], ["Ga", 0.01, 2.63, 2.85], ["Ga", -2.85, 2.63, -0.03], ["Ga", -0.03, 2.63, -2.86], ["Ga", 2.84, -0.08, -2.85], ["Ga", -2.85, -0.08, 2.85], ["Ga", 2.83, -2.94, 0.03], ["Ga", -2.83, -2.94, -0.03], ["Ga", -0.03, -2.94, -2.83], ["Ga", 0.01, -2.94, 2.84], ["Ga", -2.92, -0.21, -2.92], ["Ga", 2.93, -0.22, 2.93]], "0": [["As", 1.47, 1.2, 1.49], ["As", -1.46, 1.23, -1.48], ["As", -1.33, -1.52, 1.37], ["As", 1.35, -1.52, -1.35], ["Ga", -2.83, 2.7, -0.04], ["Ga", 2.83, 2.69, 0.04], ["Ga", 0.04, 2.7, 2.84], ["Ga", -0.04, 2.7, -2.84], ["Ga", -2.79, -0.08, 2.81], ["Ga", 2.8, -0.08, -2.8], ["Ga", -2.81, -2.93, -0.01], ["Ga", -2.86, -0.12, -2.88], ["Ga", 2.83, -2.93, 0.02], ["Ga", -0.01, -2.94, -2.83], ["Ga", 2.88, -0.13, 2.89], ["Ga", 0.02, -2.94, 2.84]], "-1, not settled": [["As", -1.3, -1.52, 1.33], ["As", 1.28, -1.52, -1.35], ["As", 1.39, 1.36, 1.44], ["As", -1.4, 1.36, -1.44], ["Ga", -2.75, -0.04, 2.76], ["Ga", 2.74, -0.04, -2.77], ["Ga", 2.8, 2.81, 0.05], ["Ga", -2.81, 2.81, -0.06], ["Ga", 2.81, 0.01, 2.83], ["Ga", 0.04, 2.83, 2.82], ["Ga", -2.82, 0.01, -2.83], ["Ga", -0.06, 2.82, -2.84], ["Ga", 2.79, -2.89, -0.01], ["Ga", -2.81, -2.89, -0.01], ["Ga", 0.01, -2.9, 2.83], ["Ga", -0.03, -2.91, -2.85]], "-2": [["As", -1.41, 1.33, -1.42], ["As", 1.4, 1.34, 1.43], ["As", 1.33, -1.49, -1.36], ["As", -1.34, -1.49, 1.35], ["Ga", 2.77, -0.1, -2.79], ["Ga", 2.81, 2.76, 0.06], ["Ga", -2.79, -0.1, 2.79], ["Ga", -2.82, 2.76, -0.06], ["Ga", -0.07, 2.76, -2.82], ["Ga", 0.05, 2.77, 2.82], ["Ga", 2.81, -0.02, 2.82], ["Ga", -2.82, -0.01, -2.82], ["Ga", 2.8, -2.89, -0.04], ["Ga", -2.81, -2.89, 0.03], ["Ga", -0.04, -2.9, 2.81], ["Ga", 0.02, -2.9, -2.82]]}}}, "notes": {"on all the methods": ["Charges from +3 to −3 were calculated, in a supercell of 54 atoms whose images lie 12.0 Å apart. There, at one mean-value k-point, away from Γ, VASP relaxed 41 defect structures with PBEsol, and then, with r²SCAN, the best at each charge that the defect held. A relaxation stops, often at its first step in the second functional, once it is predicted to gain under 4 meV more in the first or 8 meV in the second (16 after its first step), and that gain is counted. One that runs out of steps may have up to 50 meV left. The size correction (after Kumagai and Oba) uses a static permittivity of 13.6. Of the structures in PBEsol, 16 began from random distortions, at charges of +1, 0, −1 and −2. Where PBEsol left other forms near the best there, the lowest few were relaxed in r²SCAN too. That stage found no clearly lower state that is counted.", "Only the nearest neighbours are listed, so longer bonds may be left out.", "Every value leaves out spin–orbit coupling, which in r²SCAN narrows the host's gap by 0.11 eV (11%). It is strong in the 5d shell of Pt, so any level or spin that involves that shell is less sure.", "The host was relaxed with its symmetry kept. On a coarser k-mesh that both codes took, VASP's gap with the supercell's PAW files differs from our DFT code's in HSE06 by −0.016 eV (−1.2%), and in DD-RSH-CAM by −0.075 eV (−4.7%). The conduction-band bottom is set by our DFT code's gap, so depths below it from VASP's cells would change by as much against VASP's own.", "DD-RSH-CAM's share of exact exchange comes from the electronic permittivity in r²SCAN, and wasn't made self-consistent. Fitted to the screening in the random-phase approximation on r²SCAN's bands, its inverse range is 1.20 Å⁻¹.", "The search can still miss a lower structure. In 91 settled defects of a random sample, twelve further random starting structures at each charge that they held lowered the least energy at some Fermi level by over 0.1 eV in 11, in r²SCAN's first supercell. The median of those falls was 0.4 eV (17% of the gap), and the largest 1.9 eV. Counting unstable charges too, 27 of 424 states fell by over 0.1 eV. This record's values include no such further random structures.", "To scale any error here, 0.1 eV is 7.4% of this crystal's gap in HSE06. The tests and other runs of ours that the methods' notes cite mostly used earlier builds of the programs."], "on r²SCAN": ["Aligned by the mean electrostatic potential, HSE06's valence-band top lies 0.17 eV below r²SCAN's, and its conduction-band bottom 0.25 eV above r²SCAN's, whose gap is 0.93 eV with the supercell's settings. Unless it is said below, a deep level stays put while those edges move, so its depth changes by that edge's shift.", "With r²SCAN, VASP also relaxed the states that are stable or nearly so in a larger supercell, of 128 atoms whose images lie 16.0 Å apart, and corrected them likewise. That changed their energies by +0.34 eV at +1, +0.30 eV at 0, +0.28 eV at −1 and +0.15 eV at −2. In that cell they and the perfect crystal were last relaxed with four k-points in place of one, which by itself changed their energies by up to 0.14 eV. The results include those changes, while the structures and the relaxation that follows a capture are the first cell's. Any other charge takes the change of the nearest one that was repeated. Counting from the valence-band top, the first cell alone gave (+1/0) at 0.38 eV; (0/−1) at 0.77 eV; (−1/−2) at 1.32 eV. Not all of that is settled. A still larger cell might move (−1/−2) and the formation energy by up to as much again, either way.", "It isn't clear whether one of its orbitals shifts with a band edge from r²SCAN to HSE06, which leaves its donor level (between 1.01 and 1.36 eV below the conduction-band bottom) unsettled.", "At a charge of +1, it has 4 As at 2.40 to 2.45 Å, where Ga had 4 As at 2.45 Å. At a charge of 0, with one unpaired electron and 46% of the atoms' spin on one Pt, it has 4 As at 2.41 to 2.44 Å, where Ga had 4 As at 2.45 Å. At a charge of −1, it has 4 As at 2.41 Å, where Ga had 4 As at 2.45 Å. At a charge of −2, with one unpaired electron and 48% of the atoms' spin on one Pt, it has 4 As at 2.41 Å, where Ga had 4 As at 2.45 Å.", "At a charge of −1 the defect can capture a hole from the valence-band top, which frees 0.76 eV. The atoms then move, by 3.3 amu^½ Å in mass-weighted distance, and give 0.14 eV to phonons. By the forces that set off that motion, the phonons' mean energy is 20 meV. Any error in HSE06's gap passes into these energies. This isn't the light of a transition within Pt's own d or f shells, which wasn't calculated. In our tests of an earlier version of this method in GaN, emission peaks were 0.15 to 0.9 eV too low, or 4 to 26% of its gap. In r²SCAN a larger supercell with four k-points makes the relaxation energy 43% lower. With those four the defect's level is a partly filled band, which can hide a real Jahn–Teller distortion, so that cell's value may itself be too low. Neither cell's value is known to be right. This capture's own is the first cell's, so it and the distance, Huang–Rhys factor, barrier and emission that go with it can't be trusted. The zero-phonon line doesn't depend on it.", "Where Pt has a partly filled d or f shell, its levels are less sure, since r²SCAN misplaces such a shell. The spin isn't settled, since in the first supercell, with two unpaired electrons the charge of −1 lies only about 0.05 eV higher than with none. That near the conduction-band bottom, and at so high a charge, (−1/−2) may not lie in the gap at all, given the error of the correction for the cell's size.", "These numbers aren't settled, and are only for information. With the Fermi level at the valence-band top, the formation energy came out at 3.68 eV at a charge of +3, 2.71 eV at +2 and 2.00 eV at +1. Counted from the valence-band top, the runs put the level (+1/0) at 0.34 eV.", "At a charge of −3, where it isn't stable, the last carriers may be the band's own, which only so small a cell holds near the defect. The level (−1/−2) lies inside r²SCAN's own conduction band, and would leave the gap if it moved with that edge to HSE06's.", "The chemical potentials rest on energies at 0 K in r²SCAN, by our DFT code, of the elements, the host and any competing phases, each relaxed within its symmetry and searched for lower magnetic states in small cells. Those phases were picked from lists of known and predicted crystals by earlier calculations and learned potentials' estimates, so one may have been missed. Unmeasured cells that seem to be only the host with a little of the guest weren't counted."], "on HSE06": ["Our DFT code then relaxed the perfect cell and eight of the defect's structures in HSE06, on the same lattice. The perfect cell's atoms hardly moved. The valence-band top is the perfect cell's highest level, moved by HSE06's step from its k-point to the true top, and the gap of 1.4 eV is HSE06's by our DFT code.", "At each structure's end our DFT code searched for a lower electronic state, with the net spin free. The atoms were held in that search, so it can miss a state that is lower only once they have moved. For the states that count it found none more than 0.03 eV lower.", "With r²SCAN, VASP also relaxed the states that are stable or nearly so in a larger supercell, of 128 atoms whose images lie 16.0 Å apart, and corrected them likewise. That changed their energies by +0.34 eV at +1, +0.30 eV at 0, +0.28 eV at −1 and +0.15 eV at −2. In that cell they and the perfect crystal were last relaxed with four k-points in place of one, which by itself changed their energies by up to 0.14 eV. HSE06 wasn't run in that cell, and its energies at those charges are given the same changes. A still larger cell might move a level by up to as much again, either way. Any other charge takes the change of the nearest one that was repeated.", "As the Fermi level rises through the gap, the defect's charge goes from +1 to 0, then −1, then −2. (+1/0) lies 0.29 eV above the valence-band top and 1.06 eV below the conduction-band bottom. (0/−1) lies 0.70 eV above the valence-band top and 0.65 eV below the conduction-band bottom. (−1/−2) lies 1.17 eV above the valence-band top and 0.18 eV below the conduction-band bottom.", "Counting from the valence-band top, the study from r²SCAN's energies, in the same gap, has (+1/0) at 0.34 eV; (0/−1) at 0.76 eV; (−1/−2) at 1.18 eV. Not all of that study's levels are settled.", "At a charge of +1, it has 4 As at 2.38 to 2.44 Å, where Ga had 4 As at 2.45 Å. At a charge of 0, with one unpaired electron and 36% of the atoms' spin on one Pt, it has 4 As at 2.42 Å, where Ga had 4 As at 2.45 Å. At a charge of −1, it has 4 As at 2.38 to 2.42 Å, where Ga had 4 As at 2.45 Å. At a charge of −2, with one unpaired electron and 40% of the atoms' spin on one Pt, it has 4 As at 2.40 Å, where Ga had 4 As at 2.45 Å.", "The defect's own relaxation in HSE06 gained 0.05 eV at +3, 0.01 eV at +2, 0.01 eV at +1, 0.01 eV at 0, 0.01 eV at −1, 0.00 eV at −2 and 0.00 eV at −3.", "At a charge of −1 the defect can capture a hole from the valence-band top, which frees 0.70 eV. The atoms then move, by 3.4 amu^½ Å in mass-weighted distance, and give 0.19 eV to phonons. Of that relaxation, 0.02 eV is the correction for the cell's size, mostly for the ions' polarisation beyond it. The motion and its forces are only those within the cell. By the forces that set off that motion, the phonons' mean energy is 21 meV. Any error in HSE06's gap passes into these energies. This isn't the light of a transition within Pt's own d or f shells, which wasn't calculated. This hybrid's light, as it's calculated here, wasn't checked against measurement. In r²SCAN a larger supercell with four k-points makes the relaxation energy 43% lower. With those four the defect's level is a partly filled band, which can hide a real Jahn–Teller distortion, so that cell's value may itself be too low. Neither cell's value is known to be right. This capture's own is the first cell's, so it and the distance, Huang–Rhys factor, barrier and emission that go with it can't be trusted. The zero-phonon line doesn't depend on it.", "Where Pt has a partly filled d or f shell, its levels are less sure, since its starting structures and spins come from semilocal functionals, and a hybrid too can misplace such a shell. That near the conduction-band bottom, and at so high a charge, (−1/−2) may not lie in the gap at all, given the error of the correction for the cell's size."], "on DD-RSH-CAM": ["Our DFT code then relaxed the perfect cell and eight of the defect's structures in DD-RSH-CAM, on the same lattice. The perfect cell's atoms hardly moved. The valence-band top is the perfect cell's highest level, moved by DD-RSH-CAM's step from its k-point to the true top, and the gap of 1.6 eV is DD-RSH-CAM's by our DFT code. DD-RSH-CAM's share of exact exchange falls from 100% at short range to 9% at long range, which is the inverse of the crystal's electronic permittivity, and is half way between at 0.4 Å.", "At each structure's end our DFT code searched for a lower electronic state, with the net spin free. The atoms were held in that search, so it can miss a state that is lower only once they have moved. For the states that count it found none more than 0.03 eV lower.", "With r²SCAN, VASP also relaxed the states that are stable or nearly so in a larger supercell, of 128 atoms whose images lie 16.0 Å apart, and corrected them likewise. That changed their energies by +0.34 eV at +1, +0.30 eV at 0, +0.28 eV at −1 and +0.15 eV at −2. In that cell they and the perfect crystal were last relaxed with four k-points in place of one, which by itself changed their energies by up to 0.14 eV. DD-RSH-CAM wasn't run in that cell, and its energies at those charges are given the same changes. A still larger cell might move a level by up to as much again, either way. Any other charge takes the change of the nearest one that was repeated.", "As the Fermi level rises through the gap, the defect's charge goes from +1 to 0, then −1, then −2. (+1/0) lies 0.34 eV above the valence-band top and 1.23 eV below the conduction-band bottom. (0/−1) lies 0.74 eV above the valence-band top and 0.83 eV below the conduction-band bottom. (−1/−2) lies 1.21 eV above the valence-band top and 0.36 eV below the conduction-band bottom.", "Counting from the valence-band top, the study from r²SCAN's energies, in HSE06's gap of 1.4 eV, has (+1/0) at 0.34 eV; (0/−1) at 0.76 eV; (−1/−2) at 1.18 eV. That puts (+1/0) 1.01 eV, (0/−1) 0.60 eV and (−1/−2) 0.18 eV below HSE06's conduction-band bottom. Not all of that study's levels are settled.", "At a charge of +1, it has 4 As at 2.38 to 2.43 Å, where Ga had 4 As at 2.45 Å. At a charge of 0, with one unpaired electron and 36% of the atoms' spin on one Pt, it has 4 As at 2.41 Å, where Ga had 4 As at 2.45 Å. At a charge of −1, it has 4 As at 2.37 to 2.42 Å, where Ga had 4 As at 2.45 Å. At a charge of −2, with one unpaired electron and 40% of the atoms' spin on one Pt, it has 4 As at 2.39 Å, where Ga had 4 As at 2.45 Å.", "The defect's own relaxation in DD-RSH-CAM gained 0.02 eV at +3, 0.01 eV at +2, 0.02 eV at +1, 0.01 eV at 0, 0.01 eV at −1, 0.01 eV at −2 and 0.01 eV at −3.", "At a charge of 0 the defect can capture an electron from the conduction-band bottom, which frees 0.83 eV. The atoms then move, by 3.6 amu^½ Å in mass-weighted distance, and give 0.18 eV to phonons. Of that relaxation, 0.03 eV is the correction for the cell's size, mostly for the ions' polarisation beyond it. The motion and its forces are only those within the cell. By the forces that set off that motion, the phonons' mean energy is 20 meV. Any error in DD-RSH-CAM's gap passes into these energies. This isn't the light of a transition within Pt's own d or f shells, which wasn't calculated. This hybrid's light, as it's calculated here, wasn't checked against measurement. In r²SCAN a larger supercell with four k-points makes the relaxation energy 32% lower. With those four the defect's level is a partly filled band, which can hide a real Jahn–Teller distortion, so that cell's value may itself be too low. Neither cell's value is known to be right. This capture's own is the first cell's, so it and the distance, Huang–Rhys factor, barrier and emission that go with it can't be trusted. The zero-phonon line doesn't depend on it.", "Where Pt has a partly filled d or f shell, its levels are less sure, since its starting structures and spins come from semilocal functionals, and a hybrid too can misplace such a shell."]}, "run_times": ["HSE06 single point, with a search for lower states, in our DFT code (54 atoms): 16 s on one H100.", "HSE06 relaxation, with a search for lower states, in our DFT code (54 atoms): 10 s on one H100.", "HSE06 band edges of the host in our DFT code (2 atoms): 6 s on 16 vCPUs (AMD EPYC).", "HSE06 relaxation, with a search for lower states, in our DFT code, 8 runs (54 atoms): 15 to 31 s each on one H200.", "DD-RSH-CAM single point, with a search for lower states, in our DFT code (54 atoms): 23 s on one H100.", "DD-RSH-CAM relaxation, with a search for lower states, in our DFT code (54 atoms): 14 s on one H100.", "DD-RSH-CAM band edges of the host in our DFT code (2 atoms): 8 s on 16 vCPUs (AMD EPYC).", "DD-RSH-CAM relaxation, with a search for lower states, in our DFT code, 8 runs (54 atoms): 20 to 71 s each on one H200.", "HSE06 single point, with a search for lower states, in our DFT code (54 atoms): 27 s on one H200.", "DD-RSH-CAM single point, with a search for lower states, in our DFT code (54 atoms): 16 s on one H200.", "HSE06 single point of a reference in our DFT code, 2 runs (1 to 4 atoms): 9 to 31 s each on 8 vCPUs (AMD EPYC).", "r²SCAN single point, with a search for lower states, in our DFT code, 5 runs (54 atoms): 50 to 91 s each on 8 vCPUs (AMD EPYC).", "r²SCAN single point of a reference in our DFT code, 2 runs (1 to 4 atoms): 3 to 5 s each on 8 vCPUs (AMD EPYC).", "G₀W₀ of the host in our DFT code (2 atoms): 7 s on 16 vCPUs (AMD EPYC).", "G₀W₀ of a doped supercell in our DFT code (54 atoms): 69 s on 16 vCPUs (AMD EPYC)."]}